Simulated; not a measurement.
{"formula": "CaZnGe2O6", "space_group": "C2/c", "property": "point defect", "of": {"defect": "Ca vacancy"}, "method": {"name": "r²SCAN supercell at one k-point, searched from several starting structures in PBEsol, corrected for its size, and set against HSE06's band edges", "program": "VASP 6.6.1, with our DFT code for the band edges and the permittivity, and pydefect 0.10.1 for the correction", "known_error": "This sort of defect wasn't checked systematically, but donors' levels deeper than 0.1 eV were 0.4 eV from measured ones on average, and anion vacancies' 0.6 eV, and localised holes were up to 0.8 eV too deep; formation energies were 0.5 eV off for Schottky and Frenkel pairs, nearly all in halides, and a like calculation of neutral oxygen vacancies was 0.8 eV off."}, "notes": ["Charges from +2 to −2 were calculated, in a supercell of 80 atoms whose images lie 10.2 Å apart. There, at one mean-value k-point, away from Γ, VASP relaxed 37 defect structures with PBEsol, and then, with r²SCAN, the best at each charge that the defect held. A relaxation stops, often at its first step in the second functional, once it is predicted to gain under 4 meV more in the first or 8 meV in the second, and that gain is counted. One that runs out of steps may have up to 50 meV left. The size correction (after Kumagai and Oba) uses a static permittivity of 9.9 to 10.4 by axis.", "The remaining notes are on the crystal's structure and ground state.", "The gap in r²SCAN is typically 20 to 30% too narrow, by our tests."], "caution": "Some of these results are doubtful; see the notes after them.", "values": {"host_band_gap_eV": 4.5, "stable_charges": [2, -1, -2], "further_charges_may_be_stable": true, "transition_levels": [{"charges": "+2/-1", "above_valence_band_eV": null, "below_conduction_band_eV": null}, {"charges": "-1/-2", "above_valence_band_eV": 1.52, "below_conduction_band_eV": 2.98, "kind": "hole localised at the defect"}], "formation_energy_with_fermi_level_at_valence_band_top_eV": {"+2": 4.04, "0": 5.11, "-1": 5.36, "-2": 6.88}, "formation_energy_with_fermi_level_in_mid_gap_eV": 2.38, "growth_for_these_energies": {"favours_the_defect": "most", "chemical_potentials_from_elements_at_0_K_eV": {"Ca": -5.98}, "in_equilibrium_with": ["the phases into which the crystal would decompose, in its place", "O₂ gas at 1000 K and 1 bar", "solid CaGe₂O₅ from the Materials Project", "solid CaGeO₃ from the Materials Project"]}, "opposite_growth": {"chemical_potentials_from_elements_at_0_K_eV": {"Ca": -4.28}, "in_equilibrium_with": ["the phases into which the crystal would decompose, in its place", "elemental Ge", "solid CaGe₂O₅ from the Materials Project", "solid CaGeO₃ from the Materials Project"], "adds_to_formation_energy_eV": 1.7}, "unpaired_electrons": {"+2": 0, "-1": 1, "-2": 0}, "capture_of_a_carrier": {"charge_before": -1, "captures": "electron", "zero_phonon_line_eV": 2.98, "relaxation_energy_eV": 1.15, "mean_phonon_energy_meV": 59, "huang_rhys_factor": 19.6, "classical_barrier_to_nonradiative_capture_eV": 0.73, "emission_peak_if_radiative_eV": 1.83, "emission_width_at_300_K_eV": 0.68}}, "structure": {"cell": {"a": 10.173, "b": 8.958, "c": 5.434, "beta": 105.26}, "sites": [["Ca", "4e", 0, 0.1956, 0.25], ["Zn", "4e", 0, 0.5916, 0.25], ["Ge", "8f", 0.2157, 0.0986, 0.7732], ["O", "8f", 0.1085, 0.4076, 0.1343], ["O", "8f", 0.1372, 0.2631, 0.6564], ["O", "8f", 0.1413, 0.0294, 0.0153]], "relaxed_in": "r²SCAN", "starting_structure": "a measured one from the Crystallography Open Database"}, "ground_state": {"method": "r²SCAN", "program": "our DFT code", "energy_above_hull_meV_per_atom": 10, "magnetic_order": "none"}, "notes_on_the_results": {"notes": ["Aligned by the mean electrostatic potential, HSE06's valence-band top lies 0.88 eV below r²SCAN's, and its conduction-band bottom 0.34 eV above r²SCAN's, whose gap is 3.28 eV with the supercell's settings. Unless it is said below, a deep level stays put while those edges move, so its depth changes by that edge's shift.", "The level (+2/−1) isn't settled, since if the localised hole comes out too deep, it comes out too near the valence band. The crossing (+2/−2) doesn't depend on that, and lies 0.71 eV above the valence-band top. At the level (−1/−2) the hole is localised on a single O (one with 1 Ge and 1 Zn neighbours). Its energy is taken from the orbital that it empties, in the distorted cell with that orbital filled, since r²SCAN would spread it out, and moves with the valence-band top from r²SCAN to HSE06.", "At a charge of −2, its 8 nearest O (at first 2.36 to 2.67 Å away) move by 0.1 to 0.4 Å outwards. At a charge of +2, one O atom nearby moves 2.0 Å, into the empty site, and then has 2 O at 1.51 Å, while one other O atom moves 1.4 Å towards the site. At a charge of −1 the defect has the localised hole. 79% of its orbital is on one O, with 6% on another O nearby. The first O's bond to Ge, of 1.72 Å, lengthens by 0.08 Å, and its bond to Zn, of 2.02 Å, lengthens by 0.14 Å. The angle between those two bonds opens from 131° to 139°.", "At a charge of 0 it or the atoms near it can rearrange, but the best such structure that was found misses being stable by 0.19 eV where it comes nearest: one O atom nearby moves 1.3 Å, and then has 1 O at 1.52 Å.", "These energies put the crystal 10 meV per atom above its competing phases of other formulas, which is within the functional's error, so it is taken as level with them, which narrows the chemical potentials' range or fixes them.", "At a charge of −1 the defect can capture an electron from the conduction-band bottom, which frees 2.98 eV. The atoms then move, by 2.8 amu^½ Å in mass-weighted distance, and give 1.15 eV to phonons, so the emission peaks at 1.83 eV. Of that relaxation, 0.37 eV is the correction for the cell's size, mostly for the ions' polarisation beyond it. The motion and its forces are only those within the cell. By the forces that set off that motion, the phonons' mean energy is 59 meV, and so the Huang–Rhys factor is 20. That makes the band 0.61 eV wide at half its height in the cold, and 0.68 eV at 300 K. The two states' parabolas cross 0.73 eV up, which is the classical barrier to capture without light. Any error in HSE06's gap passes into these energies. Stiff modes rule the phonons' mean energy, so the Huang–Rhys factor is a lower bound. In our tests in GaN, this method's emission peaks were 0.15 to 0.9 eV too low.", "At a charge of +2 at least one starting structure didn't settle, or rearranged the whole cell, and is left out. At a charge of 0 or above, the vacancy's holes can bond the anions around it in many ways. So further starting structures brought those anions together, or moved one towards the empty site. The most promising new structures, if any, were also relaxed in r²SCAN, and count where it finds them clearly lower. A still lower one isn't ruled out.", "With the Fermi level at the valence-band top, Zn on Ca's site and a distant vacancy of Zn together cost 1.9 eV less, so there this vacancy may turn into such a pair. By this method a hole also traps itself in the perfect crystal, by 0.47 eV, so no more than the rest of its depth binds it to the defect.", "These numbers aren't settled, and are only for information. Counted from the valence-band top, the runs put the level (+2/−1) at 0.44 eV.", "O₂ is taken as no richer than at 1000 K and 1 bar, and all else is at 0 K. With the Fermi level less than 1.06 eV below the conduction-band bottom its energy is below zero, so it would form until it had pushed the Fermi level back.", "Only the nearest neighbours are listed, so longer bonds may be left out. HSE06 often makes so wide a gap too narrow, by a few tenths of an eV or, in the widest, by over 2 eV, so levels may lie further from one edge or both than is given, and one just inside the true gap may be missed. The edges' error also passes into the formation energies of charged states, and of those with a shallow or localised carrier."]}, "run_times": {"this_property": ["Our DFT code, r²SCAN single point (20 atoms, 45 k-points): 20 s on 4 vCPUs (Intel Xeon Platinum 8488C).", "Our DFT code, HSE06 single point with band energies (20 atoms, 30 k-points, bands at 1 k-point): 74 s on 16 vCPUs (Intel Xeon).", "Our DFT code, r²SCAN single point with band energies (20 atoms, 90 k-points, bands at 4 k-points): 11 s on 4 vCPUs (AMD EPYC).", "Our DFT code, r²SCAN DFPT Γ-point phonons, permittivity and Born charges with their ground state (20 atoms, 45 k-points, further k-points of its own for the field's response): 44 s on 16 vCPUs (AMD EPYC).", "pydefect, finite-size charge corrections, 33 runs: 2 to 5 s each on 4 vCPUs, summing to 88 s.", "Its runs, timed or not, include those on the perfect crystal, and any on an element, but not those behind its hull of competing phases."]}}